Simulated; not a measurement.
{"formula": "Ni4Ga3", "space_group": "R-3", "property": "optical response and colour of a metal", "method": {"name": "r²SCAN", "program": "dft", "known_error": "In our tests on 21 metals, its reflectance near 633 nm missed the measured one by 4 percentage points in the median, but by 19 to 28 in copper, TiN and AuAl₂, and in an earlier test by 38 in VN."}, "notes": ["The spectrum is that of independent particles, without local fields or spin–orbit coupling. The free electrons' damping isn't calculated, but taken as 0.1 eV. The transitions between bands are smeared by 0.1 eV, and their lifetimes, which would smooth peaks and dips, are left out.", "A reflectance is a flat surface's at normal incidence, and the colour is that of its mirror reflection in daylight. They and ε are means over polarisations. The film is free-standing and has that mean ε, and the sunlight is AM1.5G. The sphere is far smaller than the wavelength, and a value for a range is a mean over photon energy.", "The lowest plasmon is taken as the first energy at which ε₁ rises through zero with an ε₂ under 2, or under 5 if that zero is sharp. The strongest peak of energy loss can lie far higher. Over 8 eV ε₁ often grazes zero, so the plasmon can be many eV wide, and another zero could have counted. Its energy hasn't been tested against measurement."], "structure": {"cell": {"a": 10.701, "c": 4.956}, "sites": [["Ni", "3a", 0, 0, 0], ["Ni", "3b", 0, 0, 0.5], ["Ni", "18f", 0.0485, 0.2465, 0.1777], ["Ga", "18f", 0.0456, 0.2288, 0.6866]], "relaxed_in": "r²SCAN", "starting_structure": "a calculated one from the Alexandria database"}, "values": {"unscreened_plasma_energy_of_free_electrons_eV": 4.94, "least_unscreened_plasma_energy_over_polarisations_eV": 4.52, "polarisation_of_plasmon_and_onset": "across c", "lowest_plasmon_eV": 17.29, "interband_onset_eV": null, "reflectance_percent": {"450 nm": 38, "550 nm": 45, "633 nm": 53, "650 nm": 54}, "permittivity_at_633_nm": {"ε1": -4.0, "ε2": 11}, "interband_ε2": {"0.5 eV": 70, "0.75 eV": 28, "1 eV": 19, "1.25 eV": 15, "1.5 eV": 12, "2 eV": 10, "3 eV": 8.5, "5 eV": 11}, "plasmonic_quality_−ε1/ε2_at_633_nm": 0.36, "colour_CIELAB": {"L*": 74, "a*": 3, "b*": 9, "C*": 9}, "sunlight_absorbed_by_an_opaque_piece_percent": 39, "daylight_through_a_10_nm_film_percent": 40, "width_of_hyperbolic_range_eV": 0.0, "absorption_of_a_small_sphere_in_water_um2_per_um3": {"400 to 700 nm": 24, "700 to 1350 nm": 6.9}, "mean_interband_ε2_from_800_to_2500_nm": 24}, "ground_state": {"method": "r²SCAN", "program": "dft", "energy_above_hull_meV_per_atom": 42, "magnetic_order": "none"}, "notes_on_the_results": {"notes": ["The free electrons' plasma energy is 4.94 eV (5.1 across c and 4.5 along c). The plasmon is given for light polarised across c, where the crystal conducts best. That polarisation's ε₁ first rises through zero at 2.53 eV, but with an ε₂ of 9.0 that is too damped to count as a plasmon. The lowest zero that is sharp, or has little loss, is the plasmon at 17.29 eV.", "Up to 8 eV, the mean ε₂ of the transitions between bands has a local peak of 13 at 4.7 eV. For light polarised across c, the ε₂ of the transitions between bands is already over 1 at 0.3 eV, the lowest energy that is looked at, so no onset is given. A clear window, in which it stays under 1 just above the plasmon, is looked for only where the plasmon lies under 5 eV.", "Between 0.5 and 5 eV, a small sphere of it in water absorbs with its most prominent peak at 3.24 eV, where its cross-section for each volume is 32 μm² per μm³ and ε is 1.5 + 7.4i. By 5 eV that cross-section has risen further, to 42. The sphere's plasmon needs ε₁ near −3.5 and a small ε₂.", "From 6.19 eV to 6.27 eV, ε₁ is negative for one polarisation and positive for another. But to count as hyperbolic it has to be larger in size than ε₂ in both, and no such range is 0.05 eV wide. Within that stretch it comes nearest at 6.22 eV, where ε is −0.20 + 11i across c and 0.21 + 11i along c."]}, "run_times": {"this_property": ["r²SCAN single point with independent-particle optics (14 atoms, 432 k-points, 208 bands, k·p interpolation between the k-points): 83 s on 16 vCPUs (AMD EPYC)."]}}